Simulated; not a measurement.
{"material": "amorphous SiO₂/largely crystalline HfO₂ with an oxide layer of 50% Mg and 50% Y", "family": "dipole layers between amorphous silica and largely crystalline hafnia", "design": {"dopant": "Mg", "codopant": "Y", "share": 50}, "added_cations_1e14_per_cm2": {"Mg": 3.63, "Y": 3.63}, "method": "Learned potentials made this structure. NEP89 quenched the two films, and PET-MAD relaxed them, and then, with every mass set to 25 u, melted the middle of the stack at 5000 K, held it at 3200 K for 4.5 ps, cooled it to 1400 K in 9 ps and then to 100 K, and relaxed it. r²SCAN at 500 eV (PAW, Γ point, dipole correction) then relaxed it for up to 12 steps, towards 0.12 eV/Å. Atoms tagged 0 stayed where the potentials put them, and those tagged 2 moved as one body. The undoped stacks' and crystalline oxides' values were calculated beforehand in the DFT code, with the same PAW files. A threshold shift is the vacuum step of a blank, which is the same stack with a layer of HfO₂, less this stack's.", "check_against_measurements": "This method missed its check: for six elements, differences between mean shifts were 0.32 V off, where 0.25 was allowed and predicting no change gives 0.44. That supports a large change's direction, and not its size. The other quantities are unchecked. Measured with Y alone, in other stacks: −0.14 V for 0.1 nm of its oxide, and −0.22 V for 0.7 nm (Zheng et al., IEEE Transactions on Electron Devices, 2022).", "limits": "There is no silicon channel, gate metal or fixed charge, and the layer was put at the interface by hand. The potentials have no explicit long-range electrostatics. PET-MAD's energies favour large dipoles more than r²SCAN's do, so it probably exaggerates differences between layers. The slab's free faces can set its gap. The melt's height is fixed by an assumed volume for each oxide, which the added thickness mostly repeats.", "note": "This is one small glass. Its step scatters from glass to glass by 0.6 to 1.2 V, depending on the layer, so only the mean of many is a prediction. A state's shares are as the DFT code divides it among the atoms, and another division would give other shares.", "zero_of_the_shifts": "The blank only adds HfO₂ to HfO₂, which should shift nothing, yet its vacuum step lies 0.26 ± 0.05 V from that of the stack with no layer, for an unknown cause. So the zero of these shifts is unsure by about that much, and those from the blank were mostly more negative than the measured ones.", "threshold_shift_of_all_cells_V": {"mean": -0.422, "standard_error": 0.072, "cells": 128, "mean_from_the_stack_with_no_layer": -0.158}, "r2SCAN": {"vacuum_step_hafnia_less_silica_eV": -1.089, "slab_gap_eV": 3.893, "highest_filled_state_shares": {"O": 0.94, "Si": 0.05, "Hf": 0.0, "Mg": 0.01, "Y": 0.0}, "lowest_empty_state_shares": {"O": 0.44, "Si": 0.03, "Hf": 0.2, "Mg": 0.01, "Y": 0.32}, "threshold_shift_V": -0.741, "largest_force_left_eV_per_angstrom": 0.083, "dopants": {"Mg": {"effective_coordination_number": 3.93, "oxygen_bond_angstrom": 2.023, "share_of_its_oxygens_on_Si": 0.62, "share_of_its_oxygens_on_Hf": 0.62}, "Y": {"effective_coordination_number": 5.25, "oxygen_bond_angstrom": 2.278, "share_of_its_oxygens_on_Si": 0.84, "share_of_its_oxygens_on_Hf": 0.32}}, "Si_O_Si_bridges": 38, "oxygens_on_one_Si": 20, "O_O_bonds": 0}, "structure_from_the_learned_potentials": {"cell_angstrom": [10.5, 10.5, 29.0], "elements": "O O Si O O Si O O O O Si Si O Si O O Si Si Si O Si O O O Si Si O O O O Si Si O O O O Si O O O O O Si O Si Si O Si O O O O Si O O O O O O O O Si O Si Si Si O O Si O O O O O Hf O O O O O O Hf Hf Hf Hf O Hf Hf O O O O O O O Hf O Hf O O O O O O Hf O Hf Hf O O Hf O Hf O O O O O Hf Hf Hf O O Hf O O O Hf O O O Hf Hf O O Hf O O O O Hf Hf O O Mg O Y O Mg Y O O O Y Mg O O Mg O O O Y", "tags": "100111001101111001110010100101000110100000010100001100010110011111110101211221212111122111112222212112211222112221221111111122221112212212112222111111111111111111", "positions_angstrom": [[3.714, 6.807, 12.856], [4.109, 6.675, 7.575], [1.584, 4.051, 8.098], [9.962, 8.7, 12.863], [6.925, 4.724, 11.351], [4.133, 7.644, 11.576], [2.352, 7.379, 5.822], [8.678, 5.124, 7.715], [3.014, 2.149, 10.093], [8.897, 3.367, 9.83], [1.629, 8.667, 6.543], [8.232, 5.353, 12.248], [0.853, 6.539, 13.162], [1.848, 8.626, 9.759], [9.109, 10.372, 14.72], [1.655, 8.47, 8.169], [7.398, 9.168, 8.631], [4.323, 7.528, 16.05], [8.718, 9.16, 13.769], [2.359, 3.503, 12.247], [3.836, 0.393, 6.4], [2.869, 3.189, 7.63], [4.462, 8.057, 17.595], [0.127, 3.354, 7.934], [4.786, 3.66, 15.813], [7.943, 5.652, 6.351], [7.91, 9.407, 5.531], [0.71, 7.978, 10.717], [6.96, 10.434, 7.711], [3.214, 7.885, 10.297], [5.672, 6.67, 7.995], [6.789, 10.482, 6.09], [5.194, 10.15, 5.85], [2.146, 10.231, 9.875], [4.751, 9.002, 12.284], [5.534, 3.272, 6.757], [10.489, 7.386, 12.076], [0.074, 8.82, 6.055], [6.182, 8.06, 8.691], [6.534, 6.389, 6.664], [7.602, 4.289, 5.479], [2.514, 9.981, 6.148], [3.943, 3.288, 6.401], [4.582, 0.277, 10.589], [9.007, 8.393, 6.257], [4.37, 0.119, 12.216], [3.984, 0.674, 8.006], [2.973, 6.073, 6.569], [8.116, 2.613, 7.382], [3.692, 1.853, 5.646], [9.079, 3.992, 12.442], [1.889, 4.399, 9.693], [9.042, 3.619, 8.23], [3.614, 4.779, 5.747], [7.008, 1.477, 5.446], [3.039, 6.631, 15.666], [8.846, 6.849, 5.704], [5.499, 6.833, 11.136], [7.425, 5.742, 13.579], [8.65, 8.45, 7.856], [5.913, 5.393, 8.963], [3.416, 0.7, 9.531], [10.441, 1.885, 11.564], [9.13, 2.716, 11.336], [2.875, 3.624, 10.719], [5.647, 5.312, 10.542], [9.145, 6.522, 11.61], [4.364, 4.364, 10.86], [7.038, 2.917, 6.216], [7.737, 9.668, 10.071], [1.665, 5.462, 7.32], [2.946, 0.326, 12.952], [0.407, 6.063, 23.548], [5.198, 0.804, 18.478], [5.147, 4.324, 19.192], [8.047, 7.804, 21.539], [5.327, 0.808, 21.734], [4.12, 2.668, 19.852], [8.092, 2.552, 23.493], [1.274, 10.462, 19.264], [0.402, 2.563, 23.553], [6.688, 0.705, 19.752], [3.476, 7.772, 19.338], [8.508, 9.554, 16.487], [7.666, 7.694, 19.5], [0.4, 9.565, 23.554], [6.8, 4.303, 23.12], [0.284, 8.746, 18.562], [10.2, 10.255, 17.323], [4.94, 4.446, 17.241], [1.423, 8.955, 15.214], [5.712, 6.783, 15.64], [8.047, 4.301, 21.535], [8.092, 9.549, 23.499], [5.326, 4.308, 21.73], [1.549, 7.814, 23.125], [0.077, 0.811, 21.737], [3.161, 0.925, 18.988], [2.797, 7.82, 21.538], [3.378, 2.877, 15.934], [9.736, 2.381, 16.889], [8.047, 0.8, 21.541], [5.326, 7.812, 21.732], [9.535, 2.808, 19.844], [2.632, 10.34, 15.114], [0.075, 7.813, 21.738], [4.211, 2.559, 22.02], [6.798, 7.804, 23.123], [6.824, 3.006, 18.97], [9.936, 7.715, 17.041], [1.547, 0.813, 23.128], [8.097, 6.048, 23.494], [9.463, 2.558, 22.022], [8.236, 0.896, 18.525], [5.65, 2.557, 23.548], [2.843, 9.565, 23.498], [8.139, 4.564, 17.282], [6.552, 9.304, 19.886], [8.402, 4.499, 19.294], [10.36, 1.364, 18.642], [1.337, 2.844, 16.172], [6.262, 2.863, 15.606], [5.497, 1.071, 12.847], [7.675, 2.346, 17.084], [2.798, 4.311, 21.534], [2.848, 6.063, 23.489], [2.845, 2.566, 23.496], [9.465, 6.057, 22.022], [4.141, 5.968, 19.872], [1.136, 4.631, 15.391], [3.807, 9.643, 19.915], [9.461, 9.56, 22.025], [6.796, 0.803, 23.125], [6.728, 5.75, 19.417], [5.654, 6.057, 23.544], [4.215, 6.06, 22.016], [1.624, 2.288, 18.144], [0.077, 4.308, 21.736], [1.789, 7.463, 18.517], [9.296, 9.086, 19.81], [1.552, 4.311, 23.123], [4.21, 9.561, 22.023], [5.65, 9.556, 23.551], [2.798, 0.817, 21.541], [7.516, 6.412, 16.423], [4.426, 9.003, 15.23], [2.68, 5.143, 13.761], [7.37, 9.301, 12.905], [1.42, 1.72, 12.729], [6.166, 7.6, 13.669], [9.269, 6.212, 19.83], [4.728, 4.291, 14.287], [7.439, 8.088, 17.554], [6.407, 3.013, 13.272], [7.143, 0.162, 11.515], [1.373, 1.473, 14.754], [3.176, 0.208, 17.014], [5.192, 10.049, 16.973], [8.199, 8.037, 14.925], [7.75, 1.968, 11.803], [6.997, 0.383, 16.404], [0.822, 6.965, 15.572]]}, "structure_after_r2SCAN": {"cell_angstrom": [10.5, 10.5, 29.0], "elements": "O O Si O O Si O O O O Si Si O Si O O Si Si Si O Si O O O Si Si O O O O Si Si O O O O Si O O O O O Si O Si Si O Si O O O O Si O O O O O O O O Si O Si Si Si O O Si O O O O O Hf O O O O O O Hf Hf Hf Hf O Hf Hf O O O O O O O Hf O Hf O O O O O O Hf O Hf Hf O O Hf O Hf O O O O O Hf Hf Hf O O Hf O O O Hf O O O Hf Hf O O Hf O O O O Hf Hf O O Mg O Y O Mg Y O O O Y Mg O O Mg O O O Y", "tags": "100111001101111001110010100101000110100000010100001100010110011111110101211221212111122111112222212112211222112221221111111122221112212212112222111111111111111111", "positions_angstrom": [[3.59, 6.813, 12.754], [4.109, 6.675, 7.575], [1.584, 4.051, 8.098], [9.887, 8.716, 12.649], [6.944, 4.724, 11.348], [4.09, 7.631, 11.511], [2.352, 7.379, 5.822], [8.678, 5.124, 7.715], [2.985, 2.144, 10.102], [8.864, 3.403, 9.816], [1.629, 8.667, 6.543], [8.298, 5.315, 12.215], [0.817, 6.609, 13.163], [1.894, 8.613, 9.737], [9.004, 10.493, 14.386], [1.655, 8.47, 8.169], [7.398, 9.168, 8.631], [4.262, 7.787, 15.892], [8.65, 9.194, 13.536], [2.328, 3.566, 12.212], [3.836, 0.393, 6.4], [2.869, 3.189, 7.63], [4.406, 8.37, 17.423], [0.127, 3.354, 7.934], [4.707, 3.949, 15.601], [7.943, 5.652, 6.351], [7.91, 9.407, 5.531], [0.78, 7.929, 10.674], [6.96, 10.434, 7.711], [3.276, 7.847, 10.165], [5.672, 6.67, 7.995], [6.789, 10.482, 6.09], [5.194, 10.15, 5.85], [2.214, 10.206, 9.906], [4.673, 9.003, 12.209], [5.534, 3.272, 6.757], [10.494, 7.368, 12.002], [0.074, 8.82, 6.055], [6.182, 8.06, 8.691], [6.534, 6.389, 6.664], [7.602, 4.289, 5.479], [2.514, 9.981, 6.148], [3.943, 3.288, 6.401], [4.654, 0.344, 10.573], [9.007, 8.393, 6.257], [4.347, 0.127, 12.194], [3.984, 0.674, 8.006], [2.973, 6.073, 6.569], [8.116, 2.613, 7.382], [3.692, 1.853, 5.646], [9.065, 3.912, 12.432], [1.915, 4.422, 9.676], [9.042, 3.619, 8.23], [3.614, 4.779, 5.747], [7.008, 1.477, 5.446], [2.999, 6.833, 15.572], [8.846, 6.849, 5.704], [5.488, 6.805, 11.153], [7.538, 5.779, 13.541], [8.65, 8.45, 7.856], [5.913, 5.393, 8.963], [3.446, 0.71, 9.537], [10.395, 1.836, 11.448], [9.086, 2.676, 11.281], [2.887, 3.637, 10.705], [5.662, 5.293, 10.54], [9.223, 6.421, 11.493], [4.411, 4.298, 10.836], [7.038, 2.917, 6.216], [7.787, 9.684, 10.045], [1.665, 5.462, 7.32], [2.895, 0.393, 12.839], [0.219, 6.49, 23.305], [5.092, 1.251, 18.153], [5.009, 4.719, 18.981], [7.859, 8.232, 21.296], [5.138, 1.236, 21.491], [3.984, 3.042, 19.622], [7.903, 2.98, 23.251], [1.145, 10.773, 19.072], [0.213, 2.991, 23.31], [6.458, 1.125, 19.558], [3.34, 8.173, 19.109], [8.461, 9.791, 16.202], [7.466, 8.1, 19.259], [0.212, 9.993, 23.312], [6.611, 4.731, 22.878], [0.124, 9.068, 18.413], [10.032, 10.567, 17.17], [4.834, 4.726, 17.031], [1.26, 9.14, 15.113], [5.658, 7.04, 15.503], [7.859, 4.729, 21.293], [7.903, 9.977, 23.257], [5.138, 4.736, 21.488], [1.361, 8.242, 22.882], [-0.112, 1.238, 21.494], [3.032, 1.298, 18.734], [2.609, 8.248, 21.296], [3.19, 3.362, 15.587], [9.601, 2.636, 16.696], [7.859, 1.228, 21.298], [5.138, 8.239, 21.49], [9.424, 3.235, 19.61], [2.496, 10.499, 14.963], [-0.114, 8.241, 21.496], [4.023, 2.987, 21.777], [6.609, 8.232, 22.881], [6.676, 3.423, 18.84], [9.789, 8.012, 16.914], [1.359, 1.241, 22.886], [7.908, 6.476, 23.251], [9.274, 2.986, 21.78], [8.076, 1.337, 18.436], [5.462, 2.984, 23.305], [2.654, 9.993, 23.256], [8.045, 4.861, 17.089], [6.365, 9.717, 19.619], [8.267, 4.895, 19.093], [10.195, 1.666, 18.516], [1.131, 3.048, 15.996], [6.1, 3.026, 15.483], [5.463, 1.063, 12.862], [7.55, 2.658, 16.953], [2.61, 4.739, 21.292], [2.66, 6.491, 23.246], [2.657, 2.994, 23.254], [9.276, 6.485, 21.779], [3.985, 6.373, 19.637], [0.91, 4.851, 15.323], [3.698, 10.062, 19.669], [9.272, 9.988, 21.783], [6.608, 1.231, 22.883], [6.58, 6.161, 19.16], [5.466, 6.485, 23.302], [4.026, 6.488, 21.774], [1.474, 2.588, 17.958], [-0.112, 4.736, 21.494], [1.684, 7.836, 18.24], [9.118, 9.531, 19.608], [1.364, 4.739, 22.88], [4.022, 9.988, 21.781], [5.461, 9.984, 23.309], [2.609, 1.245, 21.299], [7.51, 6.71, 16.248], [4.284, 9.25, 15.073], [2.592, 5.199, 13.78], [7.276, 9.258, 12.711], [1.389, 1.795, 12.589], [6.175, 7.522, 13.48], [9.111, 6.644, 19.593], [4.799, 4.55, 14.067], [7.309, 8.442, 17.313], [6.351, 3.037, 13.168], [7.02, 0.184, 11.398], [1.284, 1.661, 14.588], [3.055, 0.535, 16.805], [5.15, 10.364, 16.751], [8.194, 8.124, 14.75], [7.677, 1.964, 11.701], [7.006, 0.656, 16.232], [0.768, 7.138, 15.575]]}, "run_times": ["melt and quench of 2 cells with the learned potential PET-MAD, 64 runs (162 atoms): 3,751 to 5,517 s each on 4 vCPUs (AMD EPYC).", "r²SCAN relaxation, 128 runs (162 atoms): 134 to 1,151 s each on 16 vCPUs (AMD EPYC, Intel Xeon).", "HSE06 single point, 4 runs (162 atoms): 426 to 586 s each on 16 vCPUs (AMD EPYC)."]}